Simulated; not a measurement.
{"formula": "MgCO3", "space_group": "R-3c", "property": "the elastic constants, and the bulk, shear and Young's moduli", "method": {"name": "small strains, starting from the crystal as relaxed in optB88-vdW", "program": "VASP 6.6.1", "run_in": "optB88-vdW", "as_run": ["VASP strained the relaxed crystal, in optB88-vdW."], "by_quantity": ["bulk modulus: optB88-vdW, Hill's mean"], "in_general": "The cell is strained slightly along each independent direction, its atoms are relaxed, and the elastic constants are read from the stresses, in the ground state's own method and magnetic order. The moduli are Hill's means for a dense polycrystal at 0 K. They say how a perfect crystal gives at first, and nothing of when it yields or breaks. Our DFT code, VASP or ABINIT gives the forces and stresses, and our own scripts fit the constants to them. Outside our DFT code they also relax the atoms, and they correct VASP's stress for its cutoff."}, "notes": ["VASP strained the relaxed crystal, in optB88-vdW."], "structure": {"cell": {"a": 4.664, "c": 14.99}, "sites": [["Mg", "6b", 0, 0, 0], ["C", "6a", 0, 0, 0.25], ["O", "18e", 0.2775, 0, 0.25]], "relaxed_in": "optB88-vdW", "starting_structure": "a measured one from the Crystallography Open Database"}, "values": {"bulk_modulus_in_GPa": 112, "shear_modulus_in_GPa": 69, "Young's_modulus_in_GPa": 171}, "notes_on_the_results": {"notes": ["Elastic constants in GPa (atoms relaxed under strains of about 1%, x along a and y in the plane of a and b): C₁₁ = 257, C₁₂ = 72.9, C₁₃ = 58.1, C₃₃ = 153, C₄₄ = 56.3, C₁₄ = 19.8.", "A polycrystal, by Hill's mean: bulk modulus 112 GPa, shear modulus 68.5 GPa, Young's modulus 171 GPa, Poisson's ratio 0.25."]}, "run_times": {"this_calculation": ["The learned potential PET-OMat, finite-difference Hessian to precondition DFT's relaxation, 4 runs (10 atoms): 9 to 10 s each on 4 vCPUs (AMD EPYC), summing to 39 s.", "VASP, optB88-vdW relaxation in a fixed cell for the elastic constants, 4 runs (10 atoms, 200 k-points): from 83 s (2 steps) to 2.0 min (3 steps) on 16 vCPUs (AMD EPYC), summing to 7.0 min.", "Together these used 1.9 vCPU-hours."]}}